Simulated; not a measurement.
{"material": "amorphous Al₀.₉Y₀.₁O₀.₉₁N₀.₃₉ on GaN", "family": "amorphous insulators on GaN and silicon carbide", "design": {"channel": "GaN", "host": "Al", "guest": "Y", "share": 0.1, "nitrogen": 0.3}, "what": "one periodic stack of amorphous Al₀.₉Y₀.₁O₀.₉₁N₀.₃₉ and GaN(0001), with two interfaces", "formula": "Al54Ga120Y6H18N146O60", "method": "Quenched from the melt with the learned potential PET-MAD, and partly relaxed in r²SCAN with the channel's inner planes held. The barriers use this stack's line-up, HSE06 edges for the channel, and dielectric-dependent PBE0 edges for the vibrating glass. The channel is two mirrored halves, whose backs are capped with hydrogen and face each other across a gap.", "check_against_measurements": {"summary": "Barriers for holes were compared with 18 photoemission values from three groups, mostly of simple oxides on GaN. A change of insulator within one group's values was 0.63 eV off, against 1.03 eV for predicting no change, but among the metal oxides alone it was hardly better than predicting no change. Barriers for electrons failed the same check (1.6 eV off, no better than no change), and oxynitrides, the interface's own dipole and the other properties are unchecked.", "properties": {"barrier for holes": {"bar": "missed, with an error in a change of 0.63 eV, where 0.5 was allowed and predicting no change gives 1.03", "least_change_taken_as_resolved": "0.65 eV"}}, "failed": {"barrier for electrons": "an error in a change of 1.63 eV, against a bar of 0.50 and 1.60 for predicting no change"}}, "known_limit": "Against 12 measured cases on GaN and SiC, ten of this method's conduction edges were within about 0.8 eV, as often high as low. MgO's was about 3 eV too low, and that of an oxide of Al and Ti 1.5 eV too high. So a change in the barrier for electrons between insulators was no better than predicting none.", "caveats": ["By our own rule, a cell is partly crystallised if its cations' strongest Bragg peak is over half a perfect crystal's. Glassy ones have 0.15 to 0.4 of it, and some lie between.", "The hybrid's gaps of these glasses can miss those of real films by about 2 eV either way. Silica's is 9.9 eV against a measured 8.9 (Afanas'ev and Stesmans, 2000), and MgO's barriers on GaN are 2.3 eV for holes and 0.1 for electrons, against a measured 1.2 and 2.8 (Supardan and colleagues, 2019)."], "against_photoemission": "This very pair wasn't compared. In the check's Al₂O₃ on GaN, the insulator's conduction edge over the channel's valence edge is 0.13 eV above the median of 3 series of measurements (whose values span 0.8 eV), and the barrier for holes is within 0.1 eV of the median of 2 series of measurements (whose values span 0.8 eV). Nitrogen moves the valence edge, and this design may miss by another amount.", "quench_ps": 13.8, "partly_crystallised": false, "strongest_bragg_peak_of_the_cations": 0.307, "barriers_ev": {"electrons": 1.451, "holes": 0.639}, "r2scan_gap_at_one_k_point_ev": 1.665, "largest_force_left_ev_angstrom": 0.019, "structure_from_learned_potential": {"lattice_angstrom": [[9.567, 5.524, 0.0], [-9.567, 5.524, 0.0], [0.0, 0.0, 46.43]], "sites_fractional": [["Ga", 0.9976, 0.5, 0.6009], ["Ga", 0.1602, 0.8307, 0.6047], ["Ga", 0.0031, 0.0046, 0.6042], ["Ga", 0.1696, 0.3387, 0.6039], ["Ga", 0.3371, 0.6703, 0.6065], ["Ga", 0.3307, 0.1675, 0.6029], ["Ga", 0.4972, 0.5012, 0.6042], ["Ga", 0.6756, 0.8335, 0.6048], ["Ga", 0.5099, 0.0018, 0.6078], ["Ga", 0.6638, 0.3349, 0.6025], ["Ga", 0.8298, 0.6606, 0.6046], ["Ga", 0.8363, 0.1721, 0.6029], ["N", 0.1685, 0.669, 0.5912], ["N", 0.3353, 0.9981, 0.5933], ["N", 0.1662, 0.1684, 0.5898], ["N", 0.336, 0.5058, 0.5896], ["N", 0.5068, 0.8362, 0.5913], ["N", 0.4968, 0.3336, 0.5898], ["N", 0.6667, 0.665, 0.5901], ["N", 0.8364, 0.0035, 0.5909], ["N", 0.6664, 0.1684, 0.5907], ["N", 0.8306, 0.4988, 0.5887], ["N", 0.9961, 0.8332, 0.591], ["N", 0.0009, 0.3346, 0.5887], ["Ga", 0.1682, 0.6673, 0.5486], ["Ga", 0.3344, 0.9995, 0.5495], ["Ga", 0.1664, 0.1672, 0.5481], ["Ga", 0.3338, 0.5012, 0.5484], ["Ga", 0.5008, 0.8335, 0.5493], ["Ga", 0.4995, 0.3339, 0.548], ["Ga", 0.6664, 0.6663, 0.5484], ["Ga", 0.8334, 0.0001, 0.5485], ["Ga", 0.6661, 0.1662, 0.5485], ["Ga", 0.8327, 0.5001, 0.5474], ["Ga", 0.9993, 0.8331, 0.5486], ["Ga", 0.0004, 0.3331, 0.5476], ["N", 0.0, 0.5, 0.5346], ["N", 0.1667, 0.8333, 0.5346], ["N", 0.0, 0.0, 0.5346], ["N", 0.1667, 0.3333, 0.5346], ["N", 0.3333, 0.6667, 0.5346], ["N", 0.3333, 0.1667, 0.5346], ["N", 0.5, 0.5, 0.5346], ["N", 0.6667, 0.8333, 0.5346], ["N", 0.5, 0.0, 0.5346], ["N", 0.6667, 0.3333, 0.5346], ["N", 0.8333, 0.6667, 0.5346], ["N", 0.8333, 0.1667, 0.5346], ["Ga", 0.0, 0.5, 0.4924], ["Ga", 0.1667, 0.8333, 0.4924], ["Ga", 0.0, 0.0, 0.4924], ["Ga", 0.1667, 0.3333, 0.4924], ["Ga", 0.3333, 0.6667, 0.4924], ["Ga", 0.3333, 0.1667, 0.4924], ["Ga", 0.5, 0.5, 0.4924], ["Ga", 0.6667, 0.8333, 0.4924], ["Ga", 0.5, 0.0, 0.4924], ["Ga", 0.6667, 0.3333, 0.4924], ["Ga", 0.8333, 0.6667, 0.4924], ["Ga", 0.8333, 0.1667, 0.4924], ["N", 0.1667, 0.6667, 0.4786], ["N", 0.3333, 1.0, 0.4786], ["N", 0.1667, 0.1667, 0.4786], ["N", 0.3333, 0.5, 0.4786], ["N", 0.5, 0.8333, 0.4786], ["N", 0.5, 0.3333, 0.4786], ["N", 0.6667, 0.6667, 0.4786], ["N", 0.8333, 1.0, 0.4786], ["N", 0.6667, 0.1667, 0.4786], ["N", 0.8333, 0.5, 0.4786], ["N", 0.0, 0.8333, 0.4786], ["N", 1.0, 0.3333, 0.4786], ["Ga", 0.1667, 0.6667, 0.4365], ["Ga", 0.3333, 1.0, 0.4365], ["Ga", 0.1667, 0.1667, 0.4365], ["Ga", 0.3333, 0.5, 0.4365], ["Ga", 0.5, 0.8333, 0.4365], ["Ga", 0.5, 0.3333, 0.4365], ["Ga", 0.6667, 0.6667, 0.4365], ["Ga", 0.8333, 1.0, 0.4365], ["Ga", 0.6667, 0.1667, 0.4365], ["Ga", 0.8333, 0.5, 0.4365], ["Ga", 0.0, 0.8333, 0.4365], ["Ga", 1.0, 0.3333, 0.4365], ["N", 0.0, 0.5, 0.4227], ["N", 0.1667, 0.8333, 0.4227], ["N", 0.0, 0.0, 0.4227], ["N", 0.1667, 0.3333, 0.4227], ["N", 0.3333, 0.6667, 0.4227], ["N", 0.3333, 0.1667, 0.4227], ["N", 0.5, 0.5, 0.4227], ["N", 0.6667, 0.8333, 0.4227], ["N", 0.5, 0.0, 0.4227], ["N", 0.6667, 0.3333, 0.4227], ["N", 0.8333, 0.6667, 0.4227], ["N", 0.8333, 0.1667, 0.4227], ["Ga", 0.0, 0.5, 0.3805], ["Ga", 0.1667, 0.8333, 0.3805], ["Ga", 0.0, 0.0, 0.3805], ["Ga", 0.1667, 0.3333, 0.3805], ["Ga", 0.3333, 0.6667, 0.3805], ["Ga", 0.3333, 0.1667, 0.3805], ["Ga", 0.5, 0.5, 0.3805], ["Ga", 0.6667, 0.8333, 0.3805], ["Ga", 0.5, 0.0, 0.3805], ["Ga", 0.6667, 0.3333, 0.3805], ["Ga", 0.8333, 0.6667, 0.3805], ["Ga", 0.8333, 0.1667, 0.3805], ["N", 0.1667, 0.6667, 0.3668], ["N", 0.3333, 1.0, 0.3668], ["N", 0.1667, 0.1667, 0.3668], ["N", 0.3333, 0.5, 0.3668], ["N", 0.5, 0.8333, 0.3668], ["N", 0.5, 0.3333, 0.3668], ["N", 0.6667, 0.6667, 0.3668], ["N", 0.8333, 1.0, 0.3668], ["N", 0.6667, 0.1667, 0.3668], ["N", 0.8333, 0.5, 0.3668], ["N", 0.0, 0.8333, 0.3668], ["N", 1.0, 0.3333, 0.3668], ["H", 0.3333, 1.0, 0.3448], ["H", 0.1667, 0.1667, 0.3448], ["H", 0.3333, 0.5, 0.3448], ["H", 0.5, 0.8333, 0.3448], ["H", 0.6667, 0.6667, 0.3448], ["H", 0.6667, 0.1667, 0.3448], ["H", 0.8333, 0.5, 0.3448], ["H", 0.0, 0.8333, 0.3448], ["H", 1.0, 0.3333, 0.3448], ["Ga", 0.0099, 0.5005, 0.9972], ["Ga", 0.1638, 0.8308, 0.0004], ["Ga", 0.004, 0.0009, 0.0024], ["Ga", 0.1699, 0.3311, 0.0027], ["Ga", 0.3413, 0.6698, 0.0025], ["Ga", 0.3418, 0.1654, 0.9994], ["Ga", 0.5039, 0.4992, 0.0019], ["Ga", 0.6693, 0.8338, 0.0033], ["Ga", 0.504, 0.9953, 0.0007], ["Ga", 0.6744, 0.335, 0.9965], ["Ga", 0.8358, 0.6708, 0.998], ["Ga", 0.8386, 0.1661, 0.9957], ["N", 0.1709, 0.6674, 0.0135], ["N", 0.3331, 0.9961, 0.0134], ["N", 0.1749, 0.1664, 0.0139], ["N", 0.3365, 0.4993, 0.0144], ["N", 0.5031, 0.8325, 0.0163], ["N", 0.5067, 0.3327, 0.0138], ["N", 0.6701, 0.6657, 0.0144], ["N", 0.8381, 0.0035, 0.014], ["N", 0.6739, 0.1682, 0.0124], ["N", 0.8409, 0.5038, 0.0107], ["N", 0.9995, 0.8327, 0.0145], ["N", 0.001, 0.3315, 0.0132], ["Ga", 0.1663, 0.6664, 0.0558], ["Ga", 0.3332, 0.9995, 0.0557], ["Ga", 0.1685, 0.1665, 0.0563], ["Ga", 0.334, 0.5001, 0.0566], ["Ga", 0.5002, 0.8337, 0.0573], ["Ga", 0.5015, 0.3327, 0.0556], ["Ga", 0.6678, 0.6664, 0.0563], ["Ga", 0.8342, 0.002, 0.056], ["Ga", 0.6686, 0.1678, 0.0547], ["Ga", 0.8341, 0.5003, 0.0543], ["Ga", 0.9994, 0.8325, 0.0563], ["Ga", 0.9985, 0.3328, 0.0554], ["N", 0.0, 0.5, 0.0697], ["N", 0.1667, 0.8333, 0.0697], ["N", 0.0, 0.0, 0.0697], ["N", 0.1667, 0.3333, 0.0697], ["N", 0.3333, 0.6667, 0.0697], ["N", 0.3333, 0.1667, 0.0697], ["N", 0.5, 0.5, 0.0697], ["N", 0.6667, 0.8333, 0.0697], ["N", 0.5, 0.0, 0.0697], ["N", 0.6667, 0.3333, 0.0697], ["N", 0.8333, 0.6667, 0.0697], ["N", 0.8333, 0.1667, 0.0697], ["Ga", 0.0, 0.5, 0.1119], ["Ga", 0.1667, 0.8333, 0.1119], ["Ga", 0.0, 0.0, 0.1119], ["Ga", 0.1667, 0.3333, 0.1119], ["Ga", 0.3333, 0.6667, 0.1119], ["Ga", 0.3333, 0.1667, 0.1119], ["Ga", 0.5, 0.5, 0.1119], ["Ga", 0.6667, 0.8333, 0.1119], ["Ga", 0.5, 0.0, 0.1119], ["Ga", 0.6667, 0.3333, 0.1119], ["Ga", 0.8333, 0.6667, 0.1119], ["Ga", 0.8333, 0.1667, 0.1119], ["N", 0.1667, 0.6667, 0.1257], ["N", 0.3333, 1.0, 0.1257], ["N", 0.1667, 0.1667, 0.1257], ["N", 0.3333, 0.5, 0.1257], ["N", 0.5, 0.8333, 0.1257], ["N", 0.5, 0.3333, 0.1257], ["N", 0.6667, 0.6667, 0.1257], ["N", 0.8333, 1.0, 0.1257], ["N", 0.6667, 0.1667, 0.1257], ["N", 0.8333, 0.5, 0.1257], ["N", 0.0, 0.8333, 0.1257], ["N", 1.0, 0.3333, 0.1257], ["Ga", 0.1667, 0.6667, 0.1678], ["Ga", 0.3333, 1.0, 0.1678], ["Ga", 0.1667, 0.1667, 0.1678], ["Ga", 0.3333, 0.5, 0.1678], ["Ga", 0.5, 0.8333, 0.1678], ["Ga", 0.5, 0.3333, 0.1678], ["Ga", 0.6667, 0.6667, 0.1678], ["Ga", 0.8333, 1.0, 0.1678], ["Ga", 0.6667, 0.1667, 0.1678], ["Ga", 0.8333, 0.5, 0.1678], ["Ga", 0.0, 0.8333, 0.1678], ["Ga", 1.0, 0.3333, 0.1678], ["N", 0.0, 0.5, 0.1816], ["N", 0.1667, 0.8333, 0.1816], ["N", 0.0, 0.0, 0.1816], ["N", 0.1667, 0.3333, 0.1816], ["N", 0.3333, 0.6667, 0.1816], ["N", 0.3333, 0.1667, 0.1816], ["N", 0.5, 0.5, 0.1816], ["N", 0.6667, 0.8333, 0.1816], ["N", 0.5, 0.0, 0.1816], ["N", 0.6667, 0.3333, 0.1816], ["N", 0.8333, 0.6667, 0.1816], ["N", 0.8333, 0.1667, 0.1816], ["Ga", 0.0, 0.5, 0.2237], ["Ga", 0.1667, 0.8333, 0.2237], ["Ga", 0.0, 0.0, 0.2237], ["Ga", 0.1667, 0.3333, 0.2237], ["Ga", 0.3333, 0.6667, 0.2237], ["Ga", 0.3333, 0.1667, 0.2237], ["Ga", 0.5, 0.5, 0.2237], ["Ga", 0.6667, 0.8333, 0.2237], ["Ga", 0.5, 0.0, 0.2237], ["Ga", 0.6667, 0.3333, 0.2237], ["Ga", 0.8333, 0.6667, 0.2237], ["Ga", 0.8333, 0.1667, 0.2237], ["N", 0.1667, 0.6667, 0.2375], ["N", 0.3333, 1.0, 0.2375], ["N", 0.1667, 0.1667, 0.2375], ["N", 0.3333, 0.5, 0.2375], ["N", 0.5, 0.8333, 0.2375], ["N", 0.5, 0.3333, 0.2375], ["N", 0.6667, 0.6667, 0.2375], ["N", 0.8333, 1.0, 0.2375], ["N", 0.6667, 0.1667, 0.2375], ["N", 0.8333, 0.5, 0.2375], ["N", 0.0, 0.8333, 0.2375], ["N", 1.0, 0.3333, 0.2375], ["H", 0.3333, 1.0, 0.2595], ["H", 0.1667, 0.1667, 0.2595], ["H", 0.3333, 0.5, 0.2595], ["H", 0.5, 0.8333, 0.2595], ["H", 0.6667, 0.6667, 0.2595], ["H", 0.6667, 0.1667, 0.2595], ["H", 0.8333, 0.5, 0.2595], ["H", 0.0, 0.8333, 0.2595], ["H", 1.0, 0.3333, 0.2595], ["N", 0.2589, 0.7359, 0.7129], ["Al", 0.6636, 0.6423, 0.6588], ["O", 0.2881, 0.7424, 0.7748], ["Al", 0.7162, 0.9756, 0.9411], ["O", 0.6178, 0.7295, 0.7898], ["N", 0.0354, 0.855, 0.9046], ["Al", 0.5214, 0.1367, 0.9473], ["Al", 0.329, 0.5082, 0.6578], ["O", 0.548, 0.1408, 0.9081], ["O", 0.6926, 0.4052, 0.7322], ["O", 0.7192, 0.6414, 0.8935], ["O", 0.8004, 0.9081, 0.917], ["N", 0.6916, 0.8345, 0.8504], ["Y", 0.1907, 0.5878, 0.8798], ["N", 0.9974, 0.5338, 0.7463], ["N", 0.5418, 0.9953, 0.6486], ["N", 0.1692, 0.3674, 0.6429], ["O", 0.4242, 0.6387, 0.748], ["O", 0.0306, 0.3987, 0.6928], ["Al", 0.8203, 0.4685, 0.6611], ["Al", 0.9751, 0.8308, 0.8234], ["Y", 0.864, 0.3568, 0.9282], ["O", 0.5052, 0.9701, 0.8587], ["N", 0.2517, 0.7565, 0.9174], ["Al", 0.0123, 0.3591, 0.6545], ["O", 0.3711, 0.3639, 0.7387], ["O", 0.2095, 0.7884, 0.8617], ["O", 0.358, 0.01, 0.8097], ["O", 0.0243, 0.0145, 0.9617], ["N", 0.7962, 0.0662, 0.6927], ["Al", 0.2125, 0.8695, 0.8946], ["O", 0.3173, 0.4974, 0.6972], ["Al", 0.3963, 0.1216, 0.7116], ["Al", 0.6604, 0.9379, 0.719], ["N", 0.4569, 0.3472, 0.9073], ["N", 0.1144, 0.1758, 0.6963], ["Al", 0.6945, 0.257, 0.7194], ["O", 0.6553, 0.8323, 0.9642], ["O", 0.5533, 0.9389, 0.7489], ["N", 0.0639, 0.7247, 0.808], ["O", 0.7673, 0.8758, 0.7339], ["O", 0.8223, 0.0461, 0.7863], ["N", 0.0534, 0.2719, 0.7424], ["Al", 0.5117, 0.8191, 0.8441], ["O", 0.3529, 0.6609, 0.9617], ["O", 0.6869, 0.1856, 0.807], ["Al", 0.4298, 0.4929, 0.7661], ["Al", 0.8891, 0.5766, 0.8231], ["Al", 0.0364, 0.1661, 0.9448], ["Y", 0.3147, 0.868, 0.6709], ["Al", 0.1043, 0.0211, 0.8818], ["N", 0.3492, 0.0416, 0.7474], ["Al", 0.5885, 0.0235, 0.8914], ["O", 0.8523, 0.1966, 0.6432], ["N", 0.4916, 0.4969, 0.6465], ["Al", 0.0843, 0.6677, 0.9373], ["O", 0.3052, 0.3302, 0.8433], ["Al", 0.6895, 0.6625, 0.8563], ["O", 0.5553, 0.5164, 0.8374], ["Al", 0.6991, 0.1379, 0.6682], ["Al", 0.487, 0.3315, 0.6573], ["O", 0.9598, 0.2479, 0.8354], ["Y", 0.9777, 0.038, 0.7562], ["Al", 0.4663, 0.3303, 0.8301], ["N", 0.7002, 0.8242, 0.6472], ["N", 0.8592, 0.1544, 0.9529], ["Al", 0.8611, 0.9633, 0.6676], ["Al", 0.3483, 0.8738, 0.7459], ["N", 0.1229, 0.9745, 0.8412], ["Al", 0.5421, 0.8291, 0.6572], ["Al", 0.212, 0.8752, 0.8295], ["O", 0.1286, 0.8189, 0.6453], ["O", 0.3865, 0.178, 0.9594], ["O", 0.2853, 0.0529, 0.8898], ["O", 0.3273, 0.1934, 0.6432], ["Al", 0.2225, 0.3318, 0.7187], ["O", 0.1508, 0.0917, 0.7835], ["Al", 0.8345, 0.537, 0.7529], ["Al", 0.8072, 0.9526, 0.8799], ["Y", 0.1063, 0.1616, 0.8258], ["N", 0.0496, 0.5062, 0.9564], ["O", 0.8568, 0.4308, 0.8419], ["Al", 0.5105, 0.3527, 0.945], ["Al", 0.4518, 0.2031, 0.887], ["O", 0.6438, 0.3416, 0.643], ["Al", 0.2115, 0.4985, 0.9478], ["O", 0.1699, 0.3293, 0.9618], ["O", 0.949, 0.5814, 0.9097], ["Al", 0.8643, 0.3138, 0.8192], ["N", 0.8138, 0.6287, 0.6453], ["Al", 0.7898, 0.7486, 0.7162], ["O", 0.361, 0.5316, 0.7967], ["Al", 0.8985, 0.6848, 0.8881], ["Al", 0.9601, 0.3531, 0.7575], ["Al", 0.9739, 0.2164, 0.7051], ["O", 0.1401, 0.1821, 0.9139], ["O", 0.8609, 0.7075, 0.7455], ["O", 0.508, 0.2189, 0.85], ["N", 0.5516, 0.9055, 0.8069], ["Al", 0.9929, 0.8602, 0.9435], ["O", 0.7908, 0.5518, 0.79], ["Al", 0.7402, 0.681, 0.7772], ["Al", 0.3232, 0.1118, 0.7812], ["O", 0.0079, 0.3659, 0.8935], ["Al", 0.5248, 0.0722, 0.8264], ["O", 0.77, 0.3143, 0.6846], ["O", 0.6516, 0.6026, 0.698], ["O", 0.5137, 0.4958, 0.9617], ["O", 0.4752, 0.3021, 0.6956], ["Al", 0.1028, 0.6245, 0.7812], ["N", 0.8637, 0.6893, 0.8483], ["O", 0.1054, 0.8048, 0.9612], ["O", 0.531, 0.8066, 0.6963], ["N", 0.6613, 0.3226, 0.9547], ["O", 0.9587, 0.6111, 0.6877], ["O", 0.9062, 0.8435, 0.6874], ["O", 0.8353, 0.7132, 0.9578], ["Al", 0.7258, 0.8878, 0.8091], ["O", 0.9922, 0.4242, 0.7931], ["O", 0.959, 0.473, 0.6402], ["O", 0.869, 0.8468, 0.7973], ["N", 0.3722, 0.6448, 0.8525], ["N", 0.5061, 0.9798, 0.9607], ["Al", 0.0715, 0.5771, 0.7096], ["O", 0.0167, 0.0191, 0.6453], ["O", 0.774, 0.2189, 0.7495], ["O", 0.6016, 0.5477, 0.7554], ["Al", 0.9434, 0.2177, 0.8725], ["Al", 0.3879, 0.5146, 0.8336], ["O", 0.2804, 0.4912, 0.9137], ["O", 0.767, 0.1008, 0.8852], ["Al", 0.3794, 0.6641, 0.7135], ["Al", 0.4086, 0.8185, 0.9398], ["O", 0.5509, 0.1051, 0.7039], ["Al", 0.1777, 0.1097, 0.6678], ["Y", 0.6477, 0.6786, 0.9338], ["O", 0.2613, 0.0247, 0.6864], ["Al", 0.4516, 0.7335, 0.7825], ["Al", 0.2924, 0.3408, 0.9086], ["O", 0.4299, 0.2858, 0.7942], ["N", 0.984, 0.077, 0.8689], ["Al", 0.9706, 0.7489, 0.6655], ["Al", 0.5558, 0.4456, 0.7223], ["O", 0.5581, 0.8855, 0.9149], ["Al", 0.6705, 0.0615, 0.7782], ["N", 0.3637, 0.6882, 0.6476]]}, "structure_after_r2scan": {"lattice_angstrom": [[9.567, 5.524, 0.0], [-9.567, 5.524, 0.0], [0.0, 0.0, 46.43]], "sites_fractional": [["Ga", 0.9951, 0.4984, 0.6012], ["Ga", 0.1576, 0.8289, 0.6051], ["Ga", 0.0009, 0.0031, 0.6045], ["Ga", 0.1674, 0.3381, 0.6039], ["Ga", 0.3353, 0.6693, 0.6066], ["Ga", 0.3282, 0.1658, 0.6032], ["Ga", 0.4944, 0.4993, 0.6045], ["Ga", 0.6731, 0.8316, 0.6051], ["Ga", 0.5082, 0.0002, 0.6079], ["Ga", 0.6614, 0.3336, 0.6028], ["Ga", 0.8273, 0.6588, 0.6048], ["Ga", 0.8344, 0.1708, 0.6032], ["N", 0.166, 0.6675, 0.5913], ["N", 0.3329, 0.9966, 0.5934], ["N", 0.1641, 0.1669, 0.59], ["N", 0.3342, 0.5047, 0.5896], ["N", 0.5052, 0.8349, 0.5912], ["N", 0.4946, 0.332, 0.5899], ["N", 0.6647, 0.6635, 0.5903], ["N", 0.8343, 0.0021, 0.5912], ["N", 0.665, 0.1677, 0.5909], ["N", 0.8283, 0.4974, 0.5888], ["N", 0.9942, 0.832, 0.5912], ["N", 0.9985, 0.3335, 0.5887], ["Ga", 0.1679, 0.6672, 0.5488], ["Ga", 0.3341, 0.9992, 0.5496], ["Ga", 0.1661, 0.167, 0.5482], ["Ga", 0.3338, 0.5013, 0.5484], ["Ga", 0.5007, 0.8334, 0.5493], ["Ga", 0.4993, 0.3339, 0.5481], ["Ga", 0.6661, 0.6662, 0.5486], ["Ga", 0.8332, 0.9999, 0.5486], ["Ga", 0.6659, 0.1662, 0.5487], ["Ga", 0.8324, 0.4999, 0.5476], ["Ga", 0.999, 0.833, 0.5488], ["Ga", 0.0002, 0.3331, 0.5476], ["N", 0.0, 0.5, 0.5346], ["N", 0.1667, 0.8333, 0.5346], ["N", 0.0, 0.0, 0.5346], ["N", 0.1667, 0.3333, 0.5346], ["N", 0.3333, 0.6667, 0.5346], ["N", 0.3333, 0.1667, 0.5346], ["N", 0.5, 0.5, 0.5346], ["N", 0.6667, 0.8333, 0.5346], ["N", 0.5, 0.0, 0.5346], ["N", 0.6667, 0.3333, 0.5346], ["N", 0.8333, 0.6667, 0.5346], ["N", 0.8333, 0.1667, 0.5346], ["Ga", 0.0, 0.5, 0.4924], ["Ga", 0.1667, 0.8333, 0.4924], ["Ga", 0.0, 0.0, 0.4924], ["Ga", 0.1667, 0.3333, 0.4924], ["Ga", 0.3333, 0.6667, 0.4924], ["Ga", 0.3333, 0.1667, 0.4924], ["Ga", 0.5, 0.5, 0.4924], ["Ga", 0.6667, 0.8333, 0.4924], ["Ga", 0.5, 0.0, 0.4924], ["Ga", 0.6667, 0.3333, 0.4924], ["Ga", 0.8333, 0.6667, 0.4924], ["Ga", 0.8333, 0.1667, 0.4924], ["N", 0.1667, 0.6667, 0.4786], ["N", 0.3333, 1.0, 0.4786], ["N", 0.1667, 0.1667, 0.4786], ["N", 0.3333, 0.5, 0.4786], ["N", 0.5, 0.8333, 0.4786], ["N", 0.5, 0.3333, 0.4786], ["N", 0.6667, 0.6667, 0.4786], ["N", 0.8333, 1.0, 0.4786], ["N", 0.6667, 0.1667, 0.4786], ["N", 0.8333, 0.5, 0.4786], ["N", 0.0, 0.8333, 0.4786], ["N", 1.0, 0.3333, 0.4786], ["Ga", 0.1667, 0.6667, 0.4365], ["Ga", 0.3333, 1.0, 0.4365], ["Ga", 0.1667, 0.1667, 0.4365], ["Ga", 0.3333, 0.5, 0.4365], ["Ga", 0.5, 0.8333, 0.4365], ["Ga", 0.5, 0.3333, 0.4365], ["Ga", 0.6667, 0.6667, 0.4365], ["Ga", 0.8333, 1.0, 0.4365], ["Ga", 0.6667, 0.1667, 0.4365], ["Ga", 0.8333, 0.5, 0.4365], ["Ga", 0.0, 0.8333, 0.4365], ["Ga", 1.0, 0.3333, 0.4365], ["N", 0.0, 0.5, 0.4227], ["N", 0.1667, 0.8333, 0.4227], ["N", 0.0, 0.0, 0.4227], ["N", 0.1667, 0.3333, 0.4227], ["N", 0.3333, 0.6667, 0.4227], ["N", 0.3333, 0.1667, 0.4227], ["N", 0.5, 0.5, 0.4227], ["N", 0.6667, 0.8333, 0.4227], ["N", 0.5, 0.0, 0.4227], ["N", 0.6667, 0.3333, 0.4227], ["N", 0.8333, 0.6667, 0.4227], ["N", 0.8333, 0.1667, 0.4227], ["Ga", 0.0, 0.5, 0.3805], ["Ga", 0.1667, 0.8333, 0.3805], ["Ga", 0.0, 0.0, 0.3805], ["Ga", 0.1667, 0.3333, 0.3805], ["Ga", 0.3333, 0.6667, 0.3805], ["Ga", 0.3333, 0.1667, 0.3805], ["Ga", 0.5, 0.5, 0.3805], ["Ga", 0.6667, 0.8333, 0.3805], ["Ga", 0.5, 0.0, 0.3805], ["Ga", 0.6667, 0.3333, 0.3805], ["Ga", 0.8333, 0.6667, 0.3805], ["Ga", 0.8333, 0.1667, 0.3805], ["N", 0.1667, 0.6667, 0.3668], ["N", 0.3333, 1.0, 0.3668], ["N", 0.1667, 0.1667, 0.3668], ["N", 0.3333, 0.5, 0.3668], ["N", 0.5, 0.8333, 0.3668], ["N", 0.5, 0.3333, 0.3668], ["N", 0.6667, 0.6667, 0.3668], ["N", 0.8333, 1.0, 0.3668], ["N", 0.6667, 0.1667, 0.3668], ["N", 0.8333, 0.5, 0.3668], ["N", 0.0, 0.8333, 0.3668], ["N", 1.0, 0.3333, 0.3668], ["H", 0.3333, 1.0, 0.3448], ["H", 0.1667, 0.1667, 0.3448], ["H", 0.3333, 0.5, 0.3448], ["H", 0.5, 0.8333, 0.3448], ["H", 0.6667, 0.6667, 0.3448], ["H", 0.6667, 0.1667, 0.3448], ["H", 0.8333, 0.5, 0.3448], ["H", 0.0, 0.8333, 0.3448], ["H", 1.0, 0.3333, 0.3448], ["Ga", 0.0076, 0.5008, 0.9971], ["Ga", 0.1608, 0.8311, 0.0001], ["Ga", 0.0023, 0.0015, 0.0022], ["Ga", 0.1679, 0.3319, 0.0027], ["Ga", 0.3398, 0.6704, 0.0022], ["Ga", 0.3397, 0.166, 0.9996], ["Ga", 0.502, 0.4994, 0.0019], ["Ga", 0.6678, 0.8347, 0.0032], ["Ga", 0.5007, 0.9951, 0.0008], ["Ga", 0.6712, 0.3347, 0.9965], ["Ga", 0.8333, 0.6717, 0.9978], ["Ga", 0.8362, 0.1663, 0.9957], ["N", 0.1695, 0.6684, 0.0134], ["N", 0.3302, 0.9962, 0.0135], ["N", 0.173, 0.1672, 0.0139], ["N", 0.3348, 0.5, 0.0144], ["N", 0.5014, 0.8326, 0.0163], ["N", 0.5047, 0.3332, 0.014], ["N", 0.6683, 0.6664, 0.0144], ["N", 0.8368, 0.004, 0.0141], ["N", 0.6714, 0.1681, 0.0125], ["N", 0.8389, 0.5045, 0.0107], ["N", 0.9974, 0.8333, 0.0145], ["N", 0.9991, 0.3321, 0.0133], ["Ga", 0.1662, 0.6666, 0.0556], ["Ga", 0.3327, 0.9994, 0.0556], ["Ga", 0.1683, 0.1667, 0.0562], ["Ga", 0.3338, 0.5002, 0.0565], ["Ga", 0.4999, 0.8337, 0.0572], ["Ga", 0.5013, 0.3328, 0.0557], ["Ga", 0.6677, 0.6666, 0.0562], ["Ga", 0.834, 0.0021, 0.056], ["Ga", 0.6684, 0.1678, 0.0547], ["Ga", 0.8339, 0.5005, 0.0542], ["Ga", 0.9991, 0.8326, 0.0562], ["Ga", 0.9981, 0.3328, 0.0553], ["N", 0.0, 0.5, 0.0697], ["N", 0.1667, 0.8333, 0.0697], ["N", 0.0, 0.0, 0.0697], ["N", 0.1667, 0.3333, 0.0697], ["N", 0.3333, 0.6667, 0.0697], ["N", 0.3333, 0.1667, 0.0697], ["N", 0.5, 0.5, 0.0697], ["N", 0.6667, 0.8333, 0.0697], ["N", 0.5, 0.0, 0.0697], ["N", 0.6667, 0.3333, 0.0697], ["N", 0.8333, 0.6667, 0.0697], ["N", 0.8333, 0.1667, 0.0697], ["Ga", 0.0, 0.5, 0.1119], ["Ga", 0.1667, 0.8333, 0.1119], ["Ga", 0.0, 0.0, 0.1119], ["Ga", 0.1667, 0.3333, 0.1119], ["Ga", 0.3333, 0.6667, 0.1119], ["Ga", 0.3333, 0.1667, 0.1119], ["Ga", 0.5, 0.5, 0.1119], ["Ga", 0.6667, 0.8333, 0.1119], ["Ga", 0.5, 0.0, 0.1119], ["Ga", 0.6667, 0.3333, 0.1119], ["Ga", 0.8333, 0.6667, 0.1119], ["Ga", 0.8333, 0.1667, 0.1119], ["N", 0.1667, 0.6667, 0.1257], ["N", 0.3333, 1.0, 0.1257], ["N", 0.1667, 0.1667, 0.1257], ["N", 0.3333, 0.5, 0.1257], ["N", 0.5, 0.8333, 0.1257], ["N", 0.5, 0.3333, 0.1257], ["N", 0.6667, 0.6667, 0.1257], ["N", 0.8333, 1.0, 0.1257], ["N", 0.6667, 0.1667, 0.1257], ["N", 0.8333, 0.5, 0.1257], ["N", 0.0, 0.8333, 0.1257], ["N", 1.0, 0.3333, 0.1257], ["Ga", 0.1667, 0.6667, 0.1678], ["Ga", 0.3333, 1.0, 0.1678], ["Ga", 0.1667, 0.1667, 0.1678], ["Ga", 0.3333, 0.5, 0.1678], ["Ga", 0.5, 0.8333, 0.1678], ["Ga", 0.5, 0.3333, 0.1678], ["Ga", 0.6667, 0.6667, 0.1678], ["Ga", 0.8333, 1.0, 0.1678], ["Ga", 0.6667, 0.1667, 0.1678], ["Ga", 0.8333, 0.5, 0.1678], ["Ga", 0.0, 0.8333, 0.1678], ["Ga", 1.0, 0.3333, 0.1678], ["N", 0.0, 0.5, 0.1816], ["N", 0.1667, 0.8333, 0.1816], ["N", 0.0, 0.0, 0.1816], ["N", 0.1667, 0.3333, 0.1816], ["N", 0.3333, 0.6667, 0.1816], ["N", 0.3333, 0.1667, 0.1816], ["N", 0.5, 0.5, 0.1816], ["N", 0.6667, 0.8333, 0.1816], ["N", 0.5, 0.0, 0.1816], ["N", 0.6667, 0.3333, 0.1816], ["N", 0.8333, 0.6667, 0.1816], ["N", 0.8333, 0.1667, 0.1816], ["Ga", 0.0, 0.5, 0.2237], ["Ga", 0.1667, 0.8333, 0.2237], ["Ga", 0.0, 0.0, 0.2237], ["Ga", 0.1667, 0.3333, 0.2237], ["Ga", 0.3333, 0.6667, 0.2237], ["Ga", 0.3333, 0.1667, 0.2237], ["Ga", 0.5, 0.5, 0.2237], ["Ga", 0.6667, 0.8333, 0.2237], ["Ga", 0.5, 0.0, 0.2237], ["Ga", 0.6667, 0.3333, 0.2237], ["Ga", 0.8333, 0.6667, 0.2237], ["Ga", 0.8333, 0.1667, 0.2237], ["N", 0.1667, 0.6667, 0.2375], ["N", 0.3333, 1.0, 0.2375], ["N", 0.1667, 0.1667, 0.2375], ["N", 0.3333, 0.5, 0.2375], ["N", 0.5, 0.8333, 0.2375], ["N", 0.5, 0.3333, 0.2375], ["N", 0.6667, 0.6667, 0.2375], ["N", 0.8333, 1.0, 0.2375], ["N", 0.6667, 0.1667, 0.2375], ["N", 0.8333, 0.5, 0.2375], ["N", 0.0, 0.8333, 0.2375], ["N", 1.0, 0.3333, 0.2375], ["H", 0.3333, 1.0, 0.2595], ["H", 0.1667, 0.1667, 0.2595], ["H", 0.3333, 0.5, 0.2595], ["H", 0.5, 0.8333, 0.2595], ["H", 0.6667, 0.6667, 0.2595], ["H", 0.6667, 0.1667, 0.2595], ["H", 0.8333, 0.5, 0.2595], ["H", 0.0, 0.8333, 0.2595], ["H", 1.0, 0.3333, 0.2595], ["N", 0.2515, 0.7334, 0.7134], ["Al", 0.6592, 0.6389, 0.6591], ["O", 0.2786, 0.7391, 0.7752], ["Al", 0.714, 0.9768, 0.9408], ["O", 0.6067, 0.7218, 0.7904], ["N", 0.0274, 0.853, 0.9045], ["Al", 0.5153, 0.1359, 0.9475], ["Al", 0.3248, 0.5061, 0.6581], ["O", 0.5408, 0.1387, 0.9085], ["O", 0.6834, 0.3995, 0.7325], ["O", 0.7103, 0.6406, 0.8939], ["O", 0.796, 0.9075, 0.9171], ["N", 0.6838, 0.8327, 0.8506], ["Y", 0.1851, 0.5877, 0.8796], ["N", 0.9895, 0.5299, 0.7467], ["N", 0.54, 0.9934, 0.6487], ["N", 0.1659, 0.3673, 0.6428], ["O", 0.4159, 0.6369, 0.7484], ["O", 0.0248, 0.3962, 0.6929], ["Al", 0.815, 0.4644, 0.6616], ["Al", 0.9654, 0.8267, 0.8235], ["Y", 0.8571, 0.3569, 0.9278], ["O", 0.4994, 0.969, 0.859], ["N", 0.2453, 0.7564, 0.9176], ["Al", 0.0088, 0.3575, 0.6548], ["O", 0.3633, 0.3617, 0.7393], ["O", 0.2013, 0.7867, 0.8619], ["O", 0.3482, 0.0051, 0.8101], ["O", 0.02, 0.015, 0.9617], ["N", 0.7902, 0.0613, 0.6931], ["Al", 0.2045, 0.8681, 0.8947], ["O", 0.3115, 0.4951, 0.6974], ["Al", 0.3877, 0.1181, 0.7123], ["Al", 0.6527, 0.9336, 0.7196], ["N", 0.451, 0.3457, 0.9074], ["N", 0.1087, 0.1742, 0.6965], ["Al", 0.6859, 0.2514, 0.7197], ["O", 0.652, 0.8352, 0.9644], ["O", 0.5451, 0.9357, 0.7493], ["N", 0.0534, 0.7203, 0.8084], ["O", 0.7575, 0.8688, 0.7342], ["O", 0.8122, 0.0408, 0.7867], ["N", 0.0453, 0.268, 0.7427], ["Al", 0.5048, 0.818, 0.8442], ["O", 0.3488, 0.6603, 0.9615], ["O", 0.6774, 0.1808, 0.8077], ["Al", 0.4229, 0.4929, 0.7663], ["Al", 0.8784, 0.5724, 0.8234], ["Al", 0.033, 0.1671, 0.9447], ["Y", 0.312, 0.8667, 0.6717], ["Al", 0.0956, 0.0178, 0.8812], ["N", 0.3395, 0.0374, 0.7479], ["Al", 0.5825, 0.0226, 0.8916], ["O", 0.8501, 0.1943, 0.6434], ["N", 0.4869, 0.4942, 0.6467], ["Al", 0.0773, 0.6672, 0.9373], ["O", 0.2951, 0.3271, 0.8445], ["Al", 0.6795, 0.6598, 0.8565], ["O", 0.5452, 0.5128, 0.8379], ["Al", 0.6973, 0.135, 0.6682], ["Al", 0.4814, 0.3284, 0.6577], ["O", 0.9531, 0.248, 0.8357], ["Y", 0.9678, 0.0325, 0.7566], ["Al", 0.4559, 0.3267, 0.8309], ["N", 0.696, 0.821, 0.6476], ["N", 0.8558, 0.1553, 0.9532], ["Al", 0.8568, 0.9594, 0.6682], ["Al", 0.3406, 0.8712, 0.7465], ["N", 0.1125, 0.9705, 0.8413], ["Al", 0.5381, 0.8268, 0.6575], ["Al", 0.2013, 0.8709, 0.8296], ["O", 0.1246, 0.8141, 0.6458], ["O", 0.382, 0.1784, 0.9598], ["O", 0.2767, 0.0511, 0.89], ["O", 0.3223, 0.1905, 0.6434], ["Al", 0.2151, 0.3284, 0.7191], ["O", 0.1407, 0.0861, 0.7836], ["Al", 0.825, 0.531, 0.7533], ["Al", 0.8009, 0.951, 0.8799], ["Y", 0.096, 0.1584, 0.8256], ["N", 0.0449, 0.5059, 0.9562], ["O", 0.8447, 0.4265, 0.8423], ["Al", 0.5051, 0.3522, 0.9449], ["Al", 0.4437, 0.2001, 0.8874], ["O", 0.6385, 0.3399, 0.6432], ["Al", 0.2067, 0.4981, 0.9475], ["O", 0.1654, 0.3301, 0.9621], ["O", 0.9397, 0.5802, 0.9101], ["Al", 0.8547, 0.3107, 0.8196], ["N", 0.8096, 0.6257, 0.6455], ["Al", 0.7834, 0.7435, 0.7167], ["O", 0.3497, 0.5259, 0.797], ["Al", 0.8893, 0.6828, 0.8883], ["Al", 0.9512, 0.3486, 0.7579], ["Al", 0.9674, 0.2131, 0.7055], ["O", 0.1346, 0.1841, 0.9138], ["O", 0.8538, 0.7022, 0.7459], ["O", 0.499, 0.2155, 0.8505], ["N", 0.542, 0.9003, 0.807], ["Al", 0.9843, 0.8594, 0.9433], ["O", 0.7806, 0.5463, 0.7903], ["Al", 0.7313, 0.6764, 0.7774], ["Al", 0.3132, 0.1068, 0.7817], ["O", 0.0024, 0.366, 0.8935], ["Al", 0.5149, 0.0705, 0.827], ["O", 0.7627, 0.3087, 0.6849], ["O", 0.6462, 0.5982, 0.6981], ["O", 0.5105, 0.4956, 0.9619], ["O", 0.4662, 0.2988, 0.696], ["Al", 0.0934, 0.621, 0.7816], ["N", 0.8537, 0.6861, 0.8487], ["O", 0.0968, 0.8028, 0.9613], ["O", 0.5234, 0.8037, 0.6965], ["N", 0.656, 0.3212, 0.9549], ["O", 0.9511, 0.6059, 0.6881], ["O", 0.9006, 0.8389, 0.688], ["O", 0.8276, 0.7137, 0.9581], ["Al", 0.7155, 0.8818, 0.8091], ["O", 0.9825, 0.4212, 0.7935], ["O", 0.9531, 0.4691, 0.6404], ["O", 0.8589, 0.8416, 0.7972], ["N", 0.3658, 0.6436, 0.8528], ["N", 0.4975, 0.9782, 0.961], ["Al", 0.0643, 0.5735, 0.7101], ["O", 0.012, 0.0148, 0.6456], ["O", 0.765, 0.2144, 0.7501], ["O", 0.594, 0.5449, 0.7552], ["Al", 0.9374, 0.2169, 0.8727], ["Al", 0.3784, 0.5112, 0.8339], ["O", 0.2751, 0.4907, 0.9135], ["O", 0.7613, 0.1004, 0.8859], ["Al", 0.3718, 0.6612, 0.7139], ["Al", 0.4029, 0.8181, 0.9398], ["O", 0.5405, 0.1007, 0.7046], ["Al", 0.1722, 0.1073, 0.6682], ["Y", 0.6385, 0.6792, 0.9337], ["O", 0.2542, 0.0213, 0.6868], ["Al", 0.4416, 0.7298, 0.7832], ["Al", 0.2873, 0.3408, 0.9077], ["O", 0.4183, 0.2793, 0.7953], ["N", 0.9766, 0.0756, 0.8689], ["Al", 0.9661, 0.7454, 0.666], ["Al", 0.5475, 0.4413, 0.7227], ["O", 0.5529, 0.8851, 0.9152], ["Al", 0.66, 0.0562, 0.7789], ["N", 0.3608, 0.6863, 0.6476]]}, "definitions": "The barrier for holes is the channel's valence edge less the insulator's, and that for electrons is the insulator's conduction edge less the channel's. By our own rule, the glass's valence edge passes over one filled level for every 20 anions, which in oxides usually puts it 0.2 to 0.7 eV under the highest, and with nitrogen can put it further. Its conduction edge passes over up to as many empty levels that are spread over fewer than ten atoms.", "run_times": ["r²SCAN and HSE06 on the channel's crystal (4 atoms): 11 s on 16 vCPUs (Intel Xeon).", "melt, quench and vibrations of the glass with PET-MAD, 6 runs (129 atoms): 2,874 to 3,002 s each on 4 vCPUs (AMD EPYC).", "r²SCAN relaxation of the glass in the DFT code, 6 runs (129 atoms): 122 to 283 s each on 16 vCPUs (AMD EPYC).", "levels of the glass in the DFT code, once with HSE06 and twice with dielectric-dependent PBE0, 6 runs (129 atoms): 175 to 355 s each on 16 vCPUs (AMD EPYC).", "melt and quench of the insulator on the channel with PET-MAD, 10 runs (314 atoms): 881 to 1,999 s each on 16 vCPUs (AMD EPYC, Intel Xeon).", "r²SCAN relaxation of the stack in the DFT code, 10 runs (404 atoms): 421 to 1,087 s each on 16 vCPUs (Intel Xeon)."]}